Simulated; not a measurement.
{"formula": "Y2Rh2Zn3", "space_group": "C2/m", "property": "plasma frequency and Fermi velocity", "method": {"name": "r²SCAN", "program": "The DFT code and BoltzTraP2 26.3.1", "known_error": "In our tests on 28 metals, its plasma frequencies missed the measured ones by 13% in the median and were mostly too high, most of all in the magnets Fe and FeSn, at 1.7 and 2.6 times the measured."}, "notes": ["BoltzTraP2 interpolated the bands from 3473 irreducible k-points. The sums over the Fermi surface are at 300 K, without spin–orbit coupling. The plasma frequency is Drude's, unscreened. All electrons are taken to have one mean free path λ, which isn't calculated. Correlations that make electrons heavier are left out."], "structure": {"cell": {"a": 9.599, "b": 4.071, "c": 7.028, "beta": 111.5}, "sites": [["Y", "4i", 0.3554, 0, 0.2313], ["Rh", "4i", 0.3635, 0, 0.8032], ["Zn", "2a", 0, 0, 0], ["Zn", "4i", 0.1359, 0, 0.4434]], "relaxed_in": "r²SCAN", "starting_structure": "a calculated one from the Alexandria database"}, "values": {"plasma_frequency_eV": 3.86, "rms_fermi_velocity_1e5_m_per_s": 4.81, "resistivity_times_mean_free_path_1e-16_ohm_m2": 16.6, "lowest_plasma_frequency_eV": 3.42, "highest_plasma_frequency_eV": 4.49, "resistivity_times_mean_free_path_along_best_axis_1e-16_ohm_m2": 13.2, "resistivity_times_mean_free_path_along_worst_axis_1e-16_ohm_m2": 20.1}, "ground_state": {"method": "r²SCAN", "program": "dft", "energy_above_hull_meV_per_atom": 18, "magnetic_order": "none"}, "notes_on_the_results": {"notes": ["The plasma frequency is 4.49 eV along b, 3.60 at 19° from [10−1] and 3.42 along [101], with a root mean square of 3.86. On their own k-mesh, these sums have 0.45 states per eV and atom at the Fermi level.", "The resistivity times λ is 13.2 × 10⁻¹⁶ Ω m² along b, 18.1 at 10° from c and 20.1 at 10° from the normal to the bc plane, with a harmonic mean of 16.6."]}, "run_times": {"this_property": ["r²SCAN single point with band energies, 8 runs (7 atoms, 400 k-points): from 7 s (bands at 164 k-points) to 26 s (bands at 1,736 k-points) on 16 vCPUs (AMD EPYC), summing to 2.1 min.", "BoltzTraP2, band interpolation and Boltzmann transport, 3 runs (7 atoms, 5 bands): from 3 s (164 irreducible k-points) to 8 s (1,214 irreducible k-points) on 4 vCPUs (AMD EPYC), summing to 15 s.", "BoltzTraP2, band interpolation and Boltzmann transport (7 atoms, 5 bands, 3,473 irreducible k-points): 27 s on 32 vCPUs (Intel Xeon).", "Together these used 49 vCPU-minutes."]}}